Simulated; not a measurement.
{"formula": "KCdSb", "space_group": "P4/nmm", "property": "a calculation that gave no result", "of": {"calculation": "the study of a defect in DD-RSH-CAM", "settings": {"put": "vacancy", "on": "Sb"}}, "method": {"name": "the study of a defect in DD-RSH-CAM, for the crystal as relaxed in r²SCAN+rVV10", "program": "dft"}, "notes": ["The remaining notes are on the crystal's structure and ground state.", "A real form can lie above another if it is made at high pressure or temperature. DFT can also misrank two forms, as r²SCAN puts rutile above anatase, and hcp Co above bcc."], "caution": "The crystal's structure or ground state is in some doubt; see the notes after the results.", "structure": {"origin_choice": 2, "cell": {"a": 4.786, "c": 8.218}, "sites": [["K", "2c", 0.25, 0.25, 0.3431], ["Cd", "2a", 0.75, 0.25, 0], ["Sb", "2c", 0.25, 0.25, 0.7877]], "relaxed_in": "r²SCAN+rVV10", "starting_structure": "a calculated one from the Materials Project"}, "ground_state": {"method": "r²SCAN+rVV10", "program": "dft", "energy_above_hull_meV_per_atom": 6, "magnetic_order": "none"}, "notes_on_the_results": {"notes": ["In r²SCAN the crystal has almost no gap, so it has no permittivity from which to take a share of exact exchange.", "The remaining notes are on the crystal's structure and ground state.", "The crystal lies 6 meV per atom above another structure of this formula, one built by analogy with a form of NaCdSb, in space group Pnma.", "In r²SCAN+rVV10, a gap as narrow as this crystal's is often half the real one, or less."]}}